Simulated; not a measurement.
{"formula": "Ga2MoO6", "space_group": "P4_2/mnm", "property": "dielectric response", "method": {"name": "r²SCAN perturbation theory, at 0 K", "program": "dft", "known_error": "In our tests against measurements, in r²SCAN, electronic permittivities over 5, in transition metals' compounds, were typically 16% too high (12 crystals), and static ones over 40 were from 6 to 130% too high, the largest worst (8, mostly measured at room temperature)."}, "notes": ["In our tests on crystals that have gaps under 1.5 eV and no Pb or Bi, the electronic permittivity was up to 40% off.", "The indices and the reflectance, at normal incidence, hold well below the gap and above the vibrations, and the polarisability is by Clausius and Mossotti's relation. A single permittivity is a mean over directions, and the single index and the reflectance follow from the mean electronic permittivity. The principal indices are listed lowest first, and the birefringence is their spread.", "Tensors have x along a and y in the plane of a and b, and a Born tensor is that of the atom at its site's listed position, with a row for each direction of the field. An element's sites are numbered in the structure's order.", "The listed frequencies are harmonic, at Γ and transverse, with each degenerate set given once. Stability away from Γ wasn't calculated."], "caution": "Some of these results are doubtful; see the notes after them.", "values": {"static_permittivity": 48.5, "electronic_permittivity": 5.99, "ionic_permittivity": 42.5, "refractive_index": 2.45, "principal_refractive_indices": [2.392, 2.392, 2.553], "birefringence": 0.161, "reflectance_below_the_gap": 0.176, "electronic_polarisability_Å3_per_formula_unit": 13.8, "static_permittivity_tensor": [[51.6, 0, 0], [0, 51.6, 0], [0, 0, 42.2]], "electronic_permittivity_tensor": [[5.72, 0, 0], [0, 5.72, 0], [0, 0, 6.52]], "born_charges_e": [{"site": "Ga", "mean": 3.93, "tensor": [[3.78, 0.54, 0], [0.54, 3.78, 0], [0, 0, 4.23]]}, {"site": "Mo", "mean": 8.41, "tensor": [[7.95, 0.58, 0], [0.58, 7.95, 0], [0, 0, 9.33]]}, {"site": "O1", "mean": -2.71, "tensor": [[-3.23, -1.89, 0], [-1.89, -3.23, 0], [0, 0, -1.67]]}, {"site": "O2", "mean": -2.71, "tensor": [[-2.26, -0.97, -1.05], [-0.97, -2.26, -1.05], [-0.88, -0.88, -3.61]]}], "infrared_active_frequencies_cm-1": [25, 214, 263, 268, 284, 320, 320, 405, 522, 526, 558, 646], "permittivity_that_each_adds": [11.3, 11.8, 1.25, 11.3, 3.92, 0.32, 0.01, 0.01, 0.0, 1.27, 1.06, 0.27], "other_optical_frequencies_cm-1": [144, 144, 164, 178, 232, 254, 259, 290, 301, 314, 370, 389, 412, 418, 450, 504, 512, 515, 593, 609, 648, 661, 771, 832, 842], "highest_polar_longitudinal_frequency_cm-1": 786}, "structure": {"cell": {"a": 4.58, "c": 8.853}, "sites": [["Ga", "4e", 0, 0, 0.3364], ["Mo", "2a", 0, 0, 0], ["O", "4f", 0.2986, 0.2986, 0], ["O", "8j", 0.3041, 0.3041, 0.3393]], "relaxed_in": "r²SCAN", "starting_structure": "a calculated one from the Alexandria database"}, "ground_state": {"method": "r²SCAN", "program": "dft", "energy_above_hull_meV_per_atom": 72, "magnetic_order": "none"}, "notes_on_the_results": {"notes": ["The least direct gap is only 1.01 eV in r²SCAN, whose gaps are usually too narrow, so the electronic permittivity and the figures that grow with it may be too large. In our tests r²SCAN's ε∞ was 7% above measurement in GaAs, but 29% in Cu₂O, whose band edge has d states.", "Of the 42.5 that the ions add to the mean permittivity, 11.8 comes from the vibration at 214 cm⁻¹ (kinetic energy 73% O and 27% Ga), 11.3 from that at 25 cm⁻¹ (50% Ga and 47% Mo) and 11.3 from that at 268 cm⁻¹ (72% O and 23% Ga). The polar vibrations' mean frequency, weighted by what each adds and taken over inverse squares, is 49 cm⁻¹.", "The lowest optical vibration's kinetic energy is 50% Ga and 47% Mo, and the highest one's 99% O.", "The structure's symmetry forbids piezoelectricity.", "The remaining notes are on the crystal's structure and ground state.", "At its size, the gap in r²SCAN is typically 20 to 40% too narrow, by our tests, and can be under half the real one."]}, "run_times": {"this_property": ["r²SCAN DFPT Γ-point phonons, permittivity and Born charges with their ground state (18 atoms, 128 k-points, further k-points of its own for the field's response): 6 s on one H100 GPU.", "r²SCAN DFPT Γ-point phonons with their ground state (18 atoms, 486 k-points): 2.9 min on 16 vCPUs (Intel Xeon).", "Together these used 47 vCPU-minutes and 6 s of an H100."]}}